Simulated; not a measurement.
{"reaction": "[Pt(C₂H₈N₂)(H₂O)₂]²⁺ + C₂H₈N₂ ⇌ [Pt(C₂H₈N₂)₂]²⁺ + 2 H₂O", "what": "Binding of C₂H₈N₂, to give Pt(II) with 2 × ethylenediamine, at a net charge of +2", "ligand": {"name": "ethylenediamine", "as_a_neutral_molecule": "C₂H₈N₂", "SMILES_without_its_movable_protons,_and_with_its_donors_numbered": "[NH2:1]CC[NH2:2]"}, "about": "An equilibrium in water at 25 °C and infinite dilution, of the sort that decides what wet etches, cleans and polishes dissolve and keep in solution. A complex here has one central atom, and is given in its lowest form found, with whatever number of bound waters that has. Ions and ligands are crossed to fill series, so many of these species would really precipitate, polymerise or react further, or form too slowly to be seen, and none of that is considered.", "series": ["Binding of C₂H₈N₂, to give M(II) with 2 × ethylenediamine, at a net charge of +2", "Binding of L, with a charge of 0, to give Pt(II) with 2 × L, at a net charge of +2", "Binding of C₂H₈N₂, to give Pt(II) with n × ethylenediamine, at a net charge of +2"], "method": {"solvent": "There are two models of the water, both inside a continuum. The fuller one gives each solute 12 explicit outer waters, beyond any that are bound to its centre. The other has no outer waters. The continuum has no hydrogen bonds, and hydrates small or highly charged ions too weakly, so without outer waters a reaction that neutralises charge is often too favourable by many powers of ten.", "structures": "The learned potential OrbMol-v2, with a cheap continuum and corrections from DFT, searched the number of bound waters, the donors, the protons' places, the shape and the conformation. The lowest forms were then relaxed in B3LYP-D4 by PySCF, in C-PCM water with SMD's radii, with def2-SVP on H to F, def2-TZVP on heavier atoms (less the main groups' f functions), and diffuse functions on N, chalcogens and halogens. They were ranked by their free energy in ωB97M-V, the main method, less 8 kJ/mol for each bound water, which is our estimate of its gain from outer waters. The lowest was given outer waters, as were any close second and any likely form with one or two more bound waters, which may last only among outer ones. The lowest of those was then taken, by that method and the potential's vibrations, or by DFT's own where those were in doubt. It's used in every method. The model with no outer waters uses the form from which that cluster was begun, which needn't be its own lowest. Except under its clusters, a species is described below as it is with no outer waters.", "outer_waters": "The learned potential searched about 250 arrangements of the outer waters on that form, and B3LYP-D4 relaxed the whole of the likeliest cluster in which the solute keeps its protons and ligands. Its vibrations are from one-sided differences of DFT's forces, less the potential's estimate of their anharmonic error. A solute X has the chemical potential of X(H₂O)₁₂, less that of (H₂O)₁₂ at a twelfth of the liquid's concentration. One minimum so stands for the liquid's many arrangements. Bound waters may come off as it relaxes, which leaves more than 12 outer ones, and those further ones are subtracted at water's own chemical potential. The solute's conformation isn't searched again among the waters, so it may keep an inner hydrogen bond that they would really open. A free ligand, or an ion with only water's ligands, usually has the mean of two or three independent searches. Any CCSD(T) value with outer waters is ωB97M-V's, plus what CCSD(T) changes in the reaction without them, in which each proton is for this counted as H₃O⁺ less H₂O. There is none if a species has another form among the waters.", "free_energies": "All methods share the terms for nuclear motion: a rigid rotor with B3LYP-D4's unscaled harmonic vibrations, from differences of its forces, with Grimme's free-rotor entropy for modes under about 100 cm⁻¹. Small imaginary wavenumbers, which waters' nearly free turns often give, count as real. The terms include the spin's multiplicity and the symmetry number, which for a complex and its clusters is that of its donors on the nearest ideal polyhedron, halved if it's chiral and its ligand isn't. A linear complex has the whole molecule's, if that is larger. Other forms, conformers and orbital degeneracy aren't counted. Solutes are at 1 mol/L, and water is the pure liquid.", "energies": "Final energies are single points by PySCF, in the def2-TZVPD basis with density fitting, in SMD's continuum of water at 25 °C, with SMD18's radii for Br and I and at least 2 Å for each metal. Elements past Kr have def2's scalar-relativistic core potentials, and there is no other relativity, no spin–orbit coupling and no counterpoise correction. The second continuum is C-PCM, with 1.2 times the van der Waals radii (1.32 Å for H, and at least 2.4 Å for metals) and no surface tensions. The values in a vacuum are on the same structures. There most ions with two or more negative charges don't bind their last electrons, which only the basis holds in. CCSD(T) is a composite estimate of its basis limit in a vacuum, with ωB97M-V's solvation energy added: Hartree–Fock in quadruple zeta, MP2's correlation extrapolated from triple and quadruple zeta (both by PySCF), and Psi4's DLPNO-CCSD(T) less its local MP2 in triple zeta, with its normal cut-offs, but for a tight one on pairs and looser ones on triples. The bases are jun-cc-pV(n+d)Z for H, B to F and Al to Cl, cc-pwCVnZ for the d block, and aug-cc-pwCVnZ less its highest diffuse shell for the heavier p block, with core potentials from Cu on. The d block's outer cores and the heavier p block's d shells are correlated, and other cores are frozen. On 14 small reactions of ours, the local approximation was 0.014 eV (0.6% of their mean size) from canonical CCSD(T) on average, and at most 0.04 eV (3%), and bound every complex a little too weakly.", "water": "With outer waters, a water molecule's chemical potential is the step from (H₂O)₁₂ to (H₂O)₁₃, by the means of about 16 searches of each. Without them, it's that of one molecule in the continuum, at 55.34 mol/L.", "properties": "Charges, spins and Wiberg's bond orders are of ωB97M-V's orbitals in SMD, in intrinsic atomic orbitals that are built on the free atoms' Hartree–Fock orbitals. The frontier levels are that calculation's too, where the lowest empty one is often a diffuse state, and the dipole is about the centre of mass.", "tests": "Of 464 species that were searched again with twice the starts, 13 came out over 14 kJ/mol lower with outer waters, which is 2.5 powers of ten in a constant, and 13 as much higher. The largest fall was 25 kJ/mol. Of 925 searches of outer waters on ions that had several, 1 ended over 25 kJ/mol above their middle one, or the lower of two. Such a stray is left out, but wouldn't be noticed in a complex with a ligand, which nearly always has only one. In 189 reactions with no outer waters, ωB97M-V/def2-QZVPPD was 2.9 kJ/mol from the main method on average (4.2% of their free energies' mean size). In 189 reactions with no outer waters, ωB97M-V by Psi4 was 0.9 kJ/mol from the main method on average (1.3% of their free energies' mean size).", "runs": "The runs below include those on rival forms, whose warnings needn't apply to the forms that are used."}, "doubts": ["Some of these results are doubtful; see the notes after them."], "results": [{"model": "with 12 outer waters", "equation": "[Pt(C₂H₈N₂)(H₂O)₂]²⁺ + C₂H₈N₂ ⇌ [Pt(C₂H₈N₂)₂]²⁺ + 2 H₂O", "known_error": "Against 553 binding constants that were measured, or follow from measured constants, ωB97M-V's values with 12 outer waters were 2.5 powers of ten off on average (50% of their mean size), with a mean error of +1.8. The other methods' average misses were: PBE0-D3(BJ) 3.3, r²SCAN-D4 2.9, CCSD(T) 2.5 (on 131). Between like-charged cases that differ only in the ion or the ligand, the 2741 changes were off by 67% of their measured mean size, and 92% of the 1754 of a power of ten or more had the right sign. Within one oxidation state, the 2708 changes were off by 67% of their measured mean size, and 92% of the 1736 of a power of ten or more had the right sign. The check of ωB97M-V, whose marks were 2 powers of ten, 50% and 85%, was missed. For the 172 with a ligand that we class, like this one, as binding by two donors, the mean error was +2.3, with a standard deviation of 1.8. For the 78 with this case's charges, the mean error was +2.4, with a standard deviation of 1.8. For the 21 with this ligand, the mean error was +2.8, with a standard deviation of 1.6. Too few have this ion to give an error for those.", "scatter": "Independent searches of one solute's outer waters scatter by about 6 kJ/mol, which here is a standard deviation of about 1.5 in the value.", "log₁₀ K of binding": {"ωB97M-V": 23.6, "PBE0-D3(BJ)": 24.0, "r²SCAN-D4": 22.3, "CCSD(T)": 26.5}, "agreement": "The 4 methods agree in sign, and span 4.2, or 18% of ωB97M-V's value. They share the structures and the model of the water, whose errors aren't in that spread."}, {"model": "with no outer waters", "equation": "[Pt(C₂H₈N₂)(H₂O)₂]²⁺ + C₂H₈N₂ ⇌ [Pt(C₂H₈N₂)₂]²⁺ + 2 H₂O", "known_error": "Against 553 binding constants that were measured, or follow from measured constants, ωB97M-V's values with no outer waters were 9.3 powers of ten off on average (185% of their mean size), with a mean error of +9.3. The other methods' average misses were: PBE0-D3(BJ) 10.0, r²SCAN-D4 10.1, LC-ωPBE-D3(BJ) 10.4, CCSD(T) 9.1 (on 188). Between like-charged cases that differ only in the ion or the ligand, the 2741 changes were off by 121% of their measured mean size, and 93% of the 1754 of a power of ten or more had the right sign. Within one oxidation state, the 2708 changes were off by 120% of their measured mean size, and 93% of the 1736 of a power of ten or more had the right sign. The check of ωB97M-V, whose marks were 2 powers of ten, 50% and 85%, was missed. For the 172 with a ligand that we class, like this one, as binding by two donors, the mean error was +9.8, with a standard deviation of 4.6. For the 78 with this case's charges, the mean error was +4.3, with a standard deviation of 3.5. For the 21 with this ligand, the mean error was +5.5, with a standard deviation of 1.2. Too few have this ion to give an error for those.", "log₁₀ K of binding": {"ωB97M-V": 29.1, "PBE0-D3(BJ)": 31.3, "r²SCAN-D4": 29.9, "LC-ωPBE-D3(BJ)": 31.8, "CCSD(T)": 32.0}, "agreement": "The 5 methods agree in sign, and span 2.9, or 10% of ωB97M-V's value. They share the structures and the model of the water, whose errors aren't in that spread.", "in_another_continuum": {"ωB97M-V in C-PCM": 32.8}}], "free_energy's_parts_kJ_per_mol": {"ωB97M-V energy in a vacuum": -232.6, "ωB97M-V SMD solvation": 65.5, "B3LYP-D4 nuclear motion, with spin and symmetry": 1.1, "total with no outer waters": -166.1, "ωB97M-V change to the model with outer waters": 31.2, "total with 12 outer waters": -134.9}, "species": [{"species": "[Pt(C₂H₈N₂)(H₂O)₂]²⁺", "spin": "singlet", "spins_tried": ["singlet"], "coordination_number": 4, "shape": "square planar", "opposite_each_other": ["H₂O and amine N of C₂H₈N₂", "H₂O and amine N of C₂H₈N₂"], "bonds_to_the_centre": [{"donor": "amine N of C₂H₈N₂", "B3LYP-D4_lengths_Å": [2.028, 2.029], "ωB97M-V_bond_orders": [0.52, 0.52]}, {"donor": "H₂O", "B3LYP-D4_lengths_Å": [2.094, 2.096], "ωB97M-V_bond_orders": [0.29, 0.29]}], "ωB97M-V_charges_e": {"Pt": 0.83, "C₂H₈N₂": 0.76, "H₂O, on average": 0.21}, "most_positive_proton": {"on": "O", "ωB97M-V_charge_e": 0.452, "B3LYP-D4_bond_length_Å": 0.975}, "ωB97M-V_levels_eV": {"highest filled": -9.912, "lowest empty": 0.468}, "ωB97M-V_dipole_D": 1.89, "ωB97M-V_SMD_solvation_energy_kJ_per_mol": -875.4, "CCSD_T1_diagnostic": 0.0136, "B3LYP-D4_zero_point_energy_kJ_per_mol": 443.0, "symmetry_number": 2, "searched": {"relaxations by the learned potential": 352, "constitutions ranked by DFT": 11, "forms that DFT began to relax": 7}, "its_clusters_with_outer_waters": [{"hydrogen_bonds_given_to_the_outer_waters": 7, "hydrogen_bonds_taken_from_them": 2, "ωB97M-V_charge_on_them_e": 0.42, "B3LYP-D4_bonds_to_the_centre_Å": {"amine N of C₂H₈N₂": [2.034, 2.034], "H₂O": [2.084, 2.09]}, "ωB97M-V_chemical_potential_less_that_with_no_outer_waters_kJ_per_mol": -28.6}]}, {"species": "C₂H₈N₂", "spin": "singlet", "most_positive_proton": {"on": "N", "ωB97M-V_charge_e": 0.289, "B3LYP-D4_bond_length_Å": 1.022}, "ωB97M-V_most_negative_donor's_charge_e": -0.72, "ωB97M-V_levels_eV": {"highest filled": -8.885, "lowest empty": 1.43}, "ωB97M-V_dipole_D": 0.48, "ωB97M-V_SMD_solvation_energy_kJ_per_mol": -39.3, "CCSD_T1_diagnostic": 0.0093, "B3LYP-D4_zero_point_energy_kJ_per_mol": 288.7, "symmetry_number": 2, "searched": {"relaxations by the learned potential": 132, "constitutions ranked by DFT": 1, "forms that DFT began to relax": 5}, "its_clusters_with_outer_waters": [{"hydrogen_bonds_given_to_the_outer_waters": 0, "hydrogen_bonds_taken_from_them": 2, "ωB97M-V_charge_on_them_e": -0.24, "ωB97M-V_chemical_potential_less_that_with_no_outer_waters_kJ_per_mol": 13.5}, {"hydrogen_bonds_given_to_the_outer_waters": 1, "hydrogen_bonds_taken_from_them": 2, "ωB97M-V_charge_on_them_e": -0.2, "ωB97M-V_chemical_potential_less_that_with_no_outer_waters_kJ_per_mol": 15.6}, {"hydrogen_bonds_given_to_the_outer_waters": 1, "hydrogen_bonds_taken_from_them": 2, "ωB97M-V_charge_on_them_e": -0.24, "ωB97M-V_chemical_potential_less_that_with_no_outer_waters_kJ_per_mol": 13.2}]}, {"species": "[Pt(C₂H₈N₂)₂]²⁺", "spin": "singlet", "spins_tried": ["singlet"], "coordination_number": 4, "shape": "square planar", "bonds_to_the_centre": [{"donor": "amine N of C₂H₈N₂", "B3LYP-D4_lengths_Å": [2.073, 2.073, 2.073, 2.073], "ωB97M-V_bond_orders": [0.42, 0.42, 0.42, 0.42]}], "ωB97M-V_charges_e": {"Pt": 0.72, "C₂H₈N₂, on average": 0.64}, "most_positive_proton": {"on": "N", "ωB97M-V_charge_e": 0.351, "B3LYP-D4_bond_length_Å": 1.025}, "ωB97M-V_levels_eV": {"highest filled": -9.624, "lowest empty": 0.651}, "ωB97M-V_dipole_D": 0.0, "ωB97M-V_SMD_solvation_energy_kJ_per_mol": -787.6, "CCSD_T1_diagnostic": 0.013, "B3LYP-D4_zero_point_energy_kJ_per_mol": 615.1, "symmetry_number": 4, "searched": {"relaxations by the learned potential": 264, "constitutions ranked by DFT": 7, "forms that DFT began to relax": 5}, "B3LYP-D4_harmonic_wavenumbers_cm⁻¹": "63 129 136 140 222 253 299 302 344 447 463 514 547 551 568 676 722 730 782 882 892 894 904 999 1006 1006 1012 1070 1071 1098 1111 1130 1134 1182 1198 1273 1274 1312 1312 1326 1328 1380 1380 1425 1426 1455 1455 1460 1460 1575 1576 1578 1578 3081 3081 3082 3082 3139 3139 3149 3149 3452 3453 3454 3456 3518 3518 3518 3518", "B3LYP-D4_atoms_Å": "Pt 0.000 0.000 0.000; N -1.454 -1.467 -0.170; C -2.790 -0.893 0.170; C -2.860 0.505 -0.413; N -1.651 1.253 0.041; H -1.461 -1.813 -1.137; H -1.260 -2.282 0.420; H -3.594 -1.531 -0.222; H -2.868 -0.858 1.266; H -3.775 1.025 -0.097; H -2.835 0.467 -1.511; H -1.520 2.094 -0.531; H -1.788 1.585 1.003; N 1.651 -1.253 -0.042; C 2.860 -0.505 0.412; C 2.790 0.893 -0.169; N 1.454 1.467 0.171; H 1.520 -2.094 0.529; H 1.788 -1.584 -1.004; H 3.775 -1.025 0.096; H 2.835 -0.469 1.511; H 2.868 0.860 -1.265; H 3.594 1.531 0.223; H 1.461 1.812 1.138; H 1.260 2.282 -0.418", "its_clusters_with_outer_waters": [{"hydrogen_bonds_given_to_the_outer_waters": 6, "hydrogen_bonds_taken_from_them": 0, "ωB97M-V_charge_on_them_e": 0.2, "B3LYP-D4_bonds_to_the_centre_Å": {"amine N of C₂H₈N₂": [2.067, 2.07, 2.074, 2.079]}, "ωB97M-V_chemical_potential_less_that_with_no_outer_waters_kJ_per_mol": -1.5}], "the_first_cluster's_B3LYP-D4_atoms_Å": "Pt 0.000 0.000 0.000; N -1.326 -1.582 -0.161; C -2.668 -1.169 0.337; C -2.913 0.265 -0.090; N -1.738 1.072 0.325; H -1.402 -1.851 -1.153; H -1.020 -2.416 0.358; H -3.445 -1.844 -0.052; H -2.659 -1.244 1.434; H -3.835 0.663 0.358; H -3.000 0.330 -1.184; H -1.718 1.981 -0.166; H -1.778 1.292 1.332; N 1.763 -1.040 -0.335; C 2.890 -0.268 0.249; C 2.706 1.181 -0.163; N 1.316 1.599 0.185; H 1.747 -2.015 -0.001; H 1.907 -1.106 -1.353; H 3.854 -0.659 -0.109; H 2.853 -0.373 1.343; H 2.816 1.280 -1.252; H 3.437 1.839 0.325; H 1.279 1.938 1.151; H 1.036 2.387 -0.407; O -3.217 5.443 -1.844; H -2.859 6.315 -2.075; H -3.668 5.145 -2.649; O 0.704 3.003 -2.676; H 0.821 3.567 -3.455; H 0.466 2.114 -3.029; O -0.332 4.218 1.574; H 0.628 4.324 1.507; H -0.640 4.052 0.646; O 1.378 -3.918 -0.106; H 0.633 -4.062 0.518; H 2.020 -4.645 0.057; O -0.064 0.376 -3.245; H 0.762 -0.148 -3.391; H -0.179 0.332 -2.268; O -1.156 2.073 3.094; H -0.382 1.524 3.293; H -0.796 2.841 2.586; O -1.546 -2.034 -3.094; H -2.303 -2.183 -3.679; H -1.172 -1.161 -3.344; O 2.102 -1.295 -3.337; H 1.700 -2.199 -3.232; H 2.809 -1.381 -3.993; O 3.196 -5.979 0.314; H 3.980 -5.714 0.822; H 3.554 -6.334 -0.515; O -1.301 3.666 -0.913; H -1.956 4.299 -1.286; H -0.625 3.507 -1.614; O 0.764 -3.583 -2.787; H 0.918 -3.720 -1.821; H -0.117 -3.156 -2.863; O -0.821 -3.983 1.579; H -0.641 -3.873 2.526; H -1.447 -4.722 1.526"}], "notes_on_the_results": {"doubts": ["C₂H₈N₂: In a cluster with outer waters: It has an imaginary wavenumber of 102i cm⁻¹, which was counted as real, so it may not be a minimum."]}, "run_times": ["a search by a learned potential (OrbMol-v2, with a cheap continuum), with single points and forces by B3LYP-D4 in C-PCM water in PySCF, 2 runs (22 atoms): 259 to 282 s each on 8 vCPUs (AMD EPYC).", "relaxation of the likeliest forms by B3LYP-D4 in C-PCM water, in PySCF, 3 runs (19 to 28 atoms): 177 to 412 s each on 8 vCPUs (AMD EPYC).", "a search by a learned potential (OrbMol-v2, with a cheap continuum), with single points by B3LYP-D4 in C-PCM water in PySCF, 2 runs (3 to 12 atoms): 18 to 60 s each on 8 vCPUs (AMD EPYC).", "relaxation of the likeliest forms by B3LYP-D4 in C-PCM water, in PySCF, 2 runs (3 to 12 atoms): 17 to 76 s each on 4 vCPUs (AMD EPYC).", "vibrations by B3LYP-D4 in C-PCM water, in PySCF, 2 runs (3 to 12 atoms): 5 to 132 s each on 4 vCPUs (AMD EPYC).", "def2-TZVPD single points in PySCF, in four functionals in SMD water, and in ωB97M-V also in C-PCM and a vacuum, 10 runs (3 to 25 atoms): 11 to 553 s each on 4 vCPUs (AMD EPYC, Intel Xeon).", "vibrations by B3LYP-D4 in C-PCM water, in PySCF, 2 runs (19 to 25 atoms): 171 to 578 s each on 16 vCPUs (AMD EPYC).", "a search of outer waters by a learned potential (OrbMol-v2, with a cheap continuum), 5 runs (48 to 61 atoms): 456 to 1,260 s each on 32 vCPUs (AMD EPYC, Intel Xeon).", "relaxation with outer waters by B3LYP-D4 in C-PCM water, in PySCF, 5 runs (48 to 61 atoms): 734 to 1,024 s each on 16 vCPUs (AMD EPYC, Intel Xeon).", "vibrations with outer waters by B3LYP-D4 in C-PCM water, in PySCF, 8 runs (48 to 61 atoms): 1,394 to 3,262 s each on 32 vCPUs (AMD EPYC, Intel Xeon).", "def2-TZVPD single points in PySCF, in three functionals in SMD water, 4 runs (48 to 55 atoms): 549 to 1,282 s each on 16 vCPUs (AMD EPYC).", "a search by a learned potential (OrbMol-v2, with a cheap continuum), with single points and forces by B3LYP-D4 in C-PCM water in PySCF (34 atoms): 343 s on 16 vCPUs (Intel Xeon).", "def2-TZVPD single points in PySCF, in three functionals in SMD water (61 atoms): 864 s on 32 vCPUs (AMD EPYC)."]}